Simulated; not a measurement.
{"formula": "SrPdZnGe2", "space_group": "I-4m2", "property": "relaxed structure and formation energy", "method": {"name": "r²SCAN", "program": "dft", "known_error": "On alloys and other crystals with few anions or none in our tests, it missed measured formation enthalpies by 0.05 eV per atom and volumes by 1.5% on average. Its competing phases and elements may have used one too. Put on one zero, their energies agreed within 0.13 meV per atom in nine of ten, but about one magnetic run in fifty ended in another state."}, "notes": ["A learned potential took the relaxation's first steps, and DFT finished it. No distortion of lower symmetry was looked for, except any that an order of spins or orbitals brings, so the crystal may be unstable against one.", "The hull is built from a list of measured and predicted phases of these elements, in the same method. Most of those were relaxed by a learned potential and then loosely by DFT, which in a few left the potential's cell as it was.", "In our tests the cohesive energies of 22 transition metals missed by 0.4 eV per atom on average, and a compound carries its elements' errors in proportion.", "The states at the Fermi level are averaged over about 0.1 eV.", "Our list of phases has no other structure of this formula, so none was compared."], "values": {"formation_energy_eV_per_atom": -0.595, "energy_above_hull_meV_per_atom": 0, "cohesive_energy_eV_per_atom": 3.62, "band_gap_eV": 0.0, "states_at_fermi_level_per_eV_per_atom": 0.31, "unenhanced_sommerfeld_coefficient_mJ_per_K2_per_mol_of_atoms": 0.73, "density_g_per_cm3": 6.8, "volume_Å3_per_atom": 19.78, "magnetic_order": "none", "dimensions_of_bonding": 3, "is_polar": false, "nearest_neighbours_Å": {"Pd–Ge": 2.56, "Zn–Ge": 2.56, "Sr–Ge": 3.31}, "neighbours": {"Sr": "8 Ge at 3.31 Å, 4 Pd at 3.42 Å and 4 Zn at 3.42 Å", "Pd": "4 Ge at 2.56 Å, 4 Zn at 3.05 Å and 4 Sr at 3.42 Å", "Zn": "4 Ge at 2.56 Å, 4 Pd at 3.05 Å and 4 Sr at 3.42 Å", "Ge": "2 Pd at 2.56 Å, 2 Zn at 2.56 Å, 1 Ge at 2.56 Å and 4 Sr at 3.31 Å"}, "lowest_mixture_of_other_formulas": [{"formula": "Sr2PdGe3", "space_group": "Fmmm", "share_of_atoms": 0.3, "formation_energy_eV_per_atom": -0.753, "structure_is_from": "Alexandria"}, {"formula": "SrPdGe3", "space_group": "I4mm", "share_of_atoms": 0.25, "formation_energy_eV_per_atom": -0.561, "structure_is_from": "the Materials Project"}, {"formula": "SrZn2Ge2", "space_group": "I4/mmm", "share_of_atoms": 0.25, "formation_energy_eV_per_atom": -0.42, "structure_is_from": "the Materials Project"}, {"formula": "PdZn", "space_group": "P4/mmm", "share_of_atoms": 0.2, "formation_energy_eV_per_atom": -0.596, "structure_is_from": "the Materials Project"}], "energy_above_that_mixture_meV_per_atom": -4}, "structure": {"cell": {"a": 4.319, "c": 10.603}, "sites": [["Sr", "2a", 0, 0, 0], ["Pd", "2c", 0, 0.5, 0.25], ["Zn", "2d", 0, 0.5, 0.75], ["Ge", "4e", 0, 0, 0.3793]], "relaxed_in": "r²SCAN", "before_relaxation": {"source": "a calculated one from the Open Quantum Materials Database", "space_group": "I-4m2", "cell": {"a": 4.365, "c": 10.664}, "sites": [["Sr", "2a", 0, 0, 0], ["Pd", "2c", 0, 0.5, 0.25], ["Zn", "2d", 0, 0.5, 0.75], ["Ge", "4e", 0, 0, 0.379]]}}, "notes_on_the_results": {"notes": ["The formation energy is relative to fcc Sr (ferromagnetic in r²SCAN, unlike the real metal; the moments lower that metal by about 8 meV per Sr atom), fcc Pd (ferromagnetic in r²SCAN, unlike the real metal; the moments lower that metal by about 10 meV per Pd atom), hcp Zn and diamond Ge.", "No lower state came from starting with parallel or opposed spins."]}, "run_times": {"relaxation_and_ground_state": ["The learned potential PET-MAD, first guess at the structure, which DFT may not use (5 atoms): 11 s on 4 vCPUs (Intel Xeon).", "r²SCAN single point, 10 runs: from 7 s (5 atoms, 400 k-points, light settings) to 24 s (10 atoms, 200 k-points, spin-polarised, light settings) on 4 vCPUs (AMD EPYC), summing to 2.1 min.", "r²SCAN single point (10 atoms, 256 k-points, spin-polarised, light settings): 13 s on 16 vCPUs (AMD EPYC).", "r²SCAN relaxation (5 atoms, 400 k-points, 5 steps): 15 s on 4 vCPUs (AMD EPYC).", "r²SCAN single point with band energies (5 atoms, 512 k-points, bands at 199 k-points): 22 s on 4 vCPUs (AMD EPYC).", "Together these used 15 vCPU-minutes."]}}